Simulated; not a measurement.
{"formula": "BaTi5O11", "space_group": "P2_1/c", "property": "point defect", "of": {"defect": "interstitial H"}, "method": {"name": "r²SCAN supercell at one k-point, searched from several starting structures in PBEsol, corrected for its size, and set against HSE06's band edges, with the energies of the states that are stable or nearly so from a larger supercell of 272 atoms", "program": "VASP 6.6.1, with our DFT code for the band edges and the permittivity, and pydefect 0.10.1 for the correction", "known_error": "Hydrogen's levels were 0.07 eV from measured ones on average in eight semiconductors, though in wide gaps it came out deep where a shallow state is also seen; formation energies were 0.5 eV off for Schottky and Frenkel pairs, nearly all in halides, and a like calculation of neutral oxygen vacancies was 0.8 eV off; those tests had no larger supercell."}, "notes": ["Charges from +1 to −1 were calculated, in a supercell of 136 atoms whose images lie 9.9 Å apart. There, at one mean-value k-point, away from Γ, VASP relaxed 43 defect structures with PBEsol, and then, with r²SCAN, the best at each charge that the defect held. A relaxation stops, often at its first step in the second functional, once it is predicted to gain under 4 meV more in the first or 8 meV in the second, and that gain is counted. One that runs out of steps may have up to 50 meV left. The size correction (after Kumagai and Oba) uses a static permittivity of 41 to 60 by axis.", "Only its likeliest places were calculated, so a lower one may have been missed. Only the nearest neighbours are listed, so longer bonds may be left out. In such a compound of Ti, HSE06's gap may be too wide as well as too narrow, and the levels' depths err with it. The edges' error also passes into the formation energies of charged states, and of those with a shallow or localised carrier.", "The remaining notes are on the crystal's structure and ground state.", "In a wide-gap oxide of Ti, V, Nb, Ta, Mo or W, the gap in r²SCAN is typically 0 to 15% below the measured edge of absorption, by our tests."], "caution": "Some of these results are doubtful; see the notes after them.", "structure": {"cell": {"a": 7.545, "b": 14.091, "c": 9.939, "beta": 130.28}, "sites": [["Ba", "4e", 0.0344, 0.0823, 0.2346], ["Ti", "4e", 0.0239, 0.661, 0.6559], ["Ti", "4e", 0.2395, 0.1758, 0.6894], ["Ti", "4e", 0.295, 0.6611, 0.0512], ["Ti", "4e", 0.4764, 0.5095, 0.7314], ["Ti", "4e", 0.4906, 0.1743, 0.07], ["O", "4e", 0.0195, 0.6037, 0.84], ["O", "4e", 0.0123, 0.7477, 0.0063], ["O", "4e", 0.2114, 0.5716, 0.6713], ["O", "4e", 0.2346, 0.2394, 0.8709], ["O", "4e", 0.2474, 0.0871, 0.0254], ["O", "4e", 0.2666, 0.7412, 0.8749], ["O", "4e", 0.2809, 0.0833, 0.5835], ["O", "4e", 0.2991, 0.5909, 0.2281], ["O", "4e", 0.4799, 0.2412, 0.2428], ["O", "4e", 0.4988, 0.0979, 0.9119], ["O", "4e", 0.5063, 0.5745, 0.1065]], "relaxed_in": "r²SCAN", "starting_structure": "a measured one from the Crystallography Open Database"}, "values": {"host_band_gap_eV": 4.29, "stable_charges": [1], "further_charges_may_be_stable": true, "transition_levels": [], "formation_energy_with_fermi_level_at_valence_band_top_eV": {"+1": -2.49}, "formation_energy_with_fermi_level_in_mid_gap_eV": -0.35, "growth_for_these_energies": {"favours_the_defect": "most", "chemical_potentials_from_elements_at_0_K_eV": {"H": -0.71}, "in_equilibrium_with": ["H₂ gas at 1000 K and 1 bar"]}}, "ground_state": {"method": "r²SCAN", "program": "our DFT code", "energy_above_hull_meV_per_atom": 1, "magnetic_order": "none"}, "notes_on_the_results": {"notes": ["Aligned by the mean electrostatic potential, HSE06's valence-band top lies 0.66 eV below r²SCAN's, and its conduction-band bottom 0.51 eV above r²SCAN's, whose gap is 3.12 eV with the supercell's settings. Unless it is said below, a deep level stays put while those edges move, so its depth changes by that edge's shift.", "With r²SCAN, VASP also relaxed the states that are stable or nearly so in a larger supercell, of 272 atoms whose images lie 15.3 Å apart, and corrected them likewise. That changed their energies by 0.00 eV at +1, −0.01 eV at 0 with the electron trapped and +0.01 eV at −1. The results include those changes, while the structures, the relaxation that follows a capture and any other state's energy are the first cell's. Counting from the valence-band top, the first cell alone gave (+1/0) at 3.89 eV. Not all of that is settled.", "It isn't known whether the defect can turn negative.", "At a charge of +1, it has 1 O at 0.99 Å. At a charge of 0 the defect has the localised electron. It is shared by two Ti, which close from 2.95 to 2.79 Å and hold 46% and 27% of its orbital.", "At a charge of −1 it or the atoms near it can rearrange, but the best such structure that was found misses being stable by 0.26 eV where it comes nearest: it has 2 Ti at 1.72 to 1.77 Å and 4 O at 2.04 to 2.09 Å.", "The following capture's numbers are only for information, and aren't settled, since the energy of one of its two charges isn't. At a charge of 0 the defect can capture a hole from the valence-band top, which frees 3.88 eV. The atoms then move, by 1.5 amu^½ Å in mass-weighted distance, and give 0.80 eV to phonons, so the emission peaks at 3.07 eV. Of that relaxation, 0.25 eV is the correction for the cell's size, mostly for the ions' polarisation beyond it. The motion and its forces are only those within the cell. By the forces that set off that motion, the phonons' mean energy is 78 meV, and so the Huang–Rhys factor is 10. That makes the band 0.59 eV wide at half its height in the cold, and 0.62 eV at 300 K. The two states' parabolas cross 2.9 eV up, which is the classical barrier to capture without light. Any error in HSE06's gap passes into these energies.", "An electron traps itself beside it by 0.41 eV, and in the perfect crystal by 0.36 eV, so the defect hardly binds it, and the energy and levels at a charge of 0 aren't counted.", "These numbers aren't settled, and are only for information. With the Fermi level at the valence-band top, the formation energy came out at 1.39 eV at a charge of 0 and 5.94 eV at −1. A localised carrier's energy is from an orbital of the distorted cell without it, and moves with its band edge from r²SCAN to HSE06. Counted from the valence-band top, the runs put the level (+1/0) at 3.88 eV.", "H₂ is taken as no richer than at 1000 K and 1 bar, and all else is at 0 K. Steam and hydrogen's other gaseous compounds are counted only as solids at 0 K, so in a crystal that hydrogen reduces easily the true formation energy is higher. With the Fermi level less than 2.49 eV above the valence-band top its energy is below zero, so it would form until it had pushed the Fermi level back."]}, "run_times": {"this_property": ["Our DFT code, r²SCAN single point (68 atoms, 12 k-points): 27 s on 4 vCPUs (Intel Xeon 6975P-C).", "Our DFT code, HSE06 single point with band energies (68 atoms, 8 k-points, bands at 4 k-points): 9.8 min on 32 vCPUs (Intel Xeon).", "Our DFT code, r²SCAN single point with band energies (68 atoms, 24 k-points, bands at 4 k-points): 56 s on 4 vCPUs (AMD EPYC 9R45).", "Our DFT code, r²SCAN DFPT Γ-point phonons, permittivity and Born charges with their ground state (68 atoms, 12 k-points, further k-points of its own for the field's response): 8.8 min on 16 vCPUs (AMD EPYC).", "pydefect, finite-size charge corrections, 54 runs: 2 to 9 s each on 4 vCPUs (AMD EPYC), summing to 2.9 min.", "Its runs, timed or not, include those on the perfect crystal, and any on an element, but not those behind its hull of competing phases."]}}